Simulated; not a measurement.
{"material": "amorphous Ga₀.₈Hf₀.₂O₁.₃₇N₀.₁₅ on GaN", "family": "amorphous insulators on GaN and silicon carbide", "design": {"channel": "GaN", "host": "Ga", "guest": "Hf", "share": 0.2, "nitrogen": 0.1}, "what": "one cell of amorphous Ga₀.₈Hf₀.₂O₁.₃₇N₀.₁₅", "formula": "Ga37Hf9N7O63", "method": "Quenched from the melt with the learned potential PET-MAD, which also gave the vibrations, and relaxed with its cell in r²SCAN (our DFT code). The gap with vibrations is from one snapshot, so its difference from the gap at rest is noisy. A gap is at Γ. It passes over one filled level for every 20 anions, and up to as many empty ones that are spread over fewer than ten atoms. The optical permittivity is from r²SCAN in VASP.", "check_against_measurements": {"summary": "Barriers for holes were compared with 18 photoemission values from three groups, mostly of simple oxides on GaN. A change of insulator within one group's values was 0.63 eV off, against 1.03 eV for predicting no change, but among the metal oxides alone it was hardly better than predicting no change. Barriers for electrons failed the same check (1.6 eV off, no better than no change), and oxynitrides, the interface's own dipole and the other properties are unchecked.", "properties": {"barrier for holes": {"bar": "missed, with an error in a change of 0.63 eV, where 0.5 was allowed and predicting no change gives 1.03", "least_change_taken_as_resolved": "0.65 eV"}}, "failed": {"barrier for electrons": "an error in a change of 1.63 eV, against a bar of 0.50 and 1.60 for predicting no change"}}, "known_limit": "Against 12 measured cases on GaN and SiC, ten of this method's conduction edges were within about 0.8 eV, as often high as low. MgO's was about 3 eV too low, and that of an oxide of Al and Ti 1.5 eV too high. So a change in the barrier for electrons between insulators was no better than predicting none.", "caveats": ["By our own rule, a cell is partly crystallised if its cations' strongest Bragg peak is over half a perfect crystal's. Glassy ones have 0.15 to 0.4 of it, and some lie between.", "The hybrid's gaps of these glasses can miss those of real films by about 2 eV either way. Silica's is 9.9 eV against a measured 8.9 (Afanas'ev and Stesmans, 2000), and MgO's barriers on GaN are 2.3 eV for holes and 0.1 for electrons, against a measured 1.2 and 2.8 (Supardan and colleagues, 2019)."], "quench_ps": 13.8, "partly_crystallised": false, "density_g_cm3": 5.786, "optical_permittivity_zz": 3.663, "gap_ev": {"r2scan": 2.727, "hse06": 3.708, "dielectric_dependent_pbe0": 4.645, "dielectric_dependent_pbe0_with_vibrations": 4.428}, "cations": {"Ga": {"anions_around": 4.378, "median_bond_angstrom": 1.897}, "Hf": {"anions_around": 6.333, "median_bond_angstrom": 2.13}}, "largest_force_left_ev_angstrom": 0.032, "structure_from_learned_potential": {"lattice_angstrom": [[11.564, 0.0, 0.0], [0.0, 11.564, 0.0], [0.0, 0.0, 11.564]], "sites_fractional": [["N", 0.459, 0.7125, 0.3433], ["O", 0.2914, 0.5796, 0.7968], ["O", 0.4262, 0.7027, 0.1082], ["O", 0.6453, 0.3829, 0.5637], ["Ga", 0.3599, 0.7037, 0.7394], ["Ga", 0.7724, 0.1084, 0.4058], ["Ga", 0.1207, 0.6956, 0.2571], ["Ga", 0.8309, 0.1537, 0.6744], ["O", 0.1758, 0.0531, 0.2826], ["Hf", 0.3934, 0.8321, 0.2205], ["O", 0.3912, 0.0454, 0.8908], ["Ga", 0.544, 0.6838, 0.9946], ["Hf", 0.9258, 0.8658, 0.754], ["O", 0.703, 0.3834, 0.8169], ["Ga", 0.3915, 0.3658, 0.3551], ["Ga", 0.1494, 0.9273, 0.1802], ["Ga", 0.7135, 0.2133, 0.9569], ["O", 0.4627, 0.9933, 0.1634], ["O", 0.4735, 0.452, 0.249], ["Ga", 0.848, 0.6314, 0.6394], ["O", 0.8271, 0.2646, 0.4121], ["Ga", 0.6045, 0.3106, 0.7072], ["O", 0.3725, 0.4133, 0.0192], ["Ga", 0.8715, 0.3775, 0.8059], ["O", 0.2805, 0.0579, 0.5872], ["O", 0.2335, 0.5817, 0.2976], ["Ga", 0.43, 0.1984, 0.8415], ["Hf", 0.5295, 0.5263, 0.5859], ["O", 0.0922, 0.2237, 0.9852], ["O", 0.6416, 0.0777, 0.3299], ["O", 0.6968, 0.1622, 0.7711], ["O", 0.7389, 0.9017, 0.8286], ["O", 0.0626, 0.1556, 0.4835], ["Ga", 0.2471, 0.3068, 0.0021], ["O", 0.4051, 0.9591, 0.3859], ["O", 0.8696, 0.2348, 0.894], ["O", 0.1293, 0.911, 0.4957], ["O", 0.2544, 0.717, 0.5212], ["O", 0.8014, 0.7091, 0.2767], ["Ga", 0.0126, 0.3517, 0.0356], ["Ga", 0.9146, 0.3309, 0.2903], ["Ga", 0.365, 0.195, 0.5703], ["O", 0.8017, 0.4589, 0.2915], ["Hf", 0.3006, 0.8967, 0.5073], ["N", 0.4857, 0.1895, 0.684], ["O", 0.1523, 0.3904, 0.1088], ["O", 0.8713, 0.3105, 0.6544], ["N", 0.6329, 0.5823, 0.1251], ["Ga", 0.6655, 0.5375, 0.8265], ["O", 0.9142, 0.0222, 0.6564], ["Ga", 0.7673, 0.4709, 0.1287], ["Ga", 0.4179, 0.9226, 0.7942], ["Hf", 0.5193, 0.3652, 0.0963], ["O", 0.8369, 0.8618, 0.0853], ["O", 0.9918, 0.7132, 0.6464], ["O", 0.4021, 0.4895, 0.4694], ["O", 0.0757, 0.7868, 0.1322], ["O", 0.6891, 0.3447, 0.0576], ["Ga", 0.7201, 0.9218, 0.983], ["Ga", 0.6045, 0.0746, 0.6648], ["O", 0.9668, 0.7522, 0.8951], ["Ga", 0.1435, 0.4531, 0.2623], ["O", 0.2367, 0.3005, 0.5868], ["Ga", 0.0049, 0.1309, 0.8903], ["O", 0.4831, 0.2378, 0.2002], ["O", 0.0314, 0.7051, 0.3965], ["O", 0.0286, 0.2189, 0.2495], ["O", 0.0241, 0.5618, 0.223], ["Ga", 0.026, 0.0838, 0.3436], ["O", 0.5421, 0.2342, 0.9487], ["N", 0.2366, 0.3227, 0.325], ["O", 0.2857, 0.1753, 0.0916], ["Ga", 0.9865, 0.8615, 0.0174], ["Ga", 0.5147, 0.6097, 0.2315], ["O", 0.5465, 0.9329, 0.6918], ["O", 0.8493, 0.5342, 0.5119], ["Ga", 0.3848, 0.4676, 0.8579], ["O", 0.0175, 0.0009, 0.1104], ["N", 0.8803, 0.0242, 0.3223], ["O", 0.0288, 0.4071, 0.3927], ["O", 0.0889, 0.9036, 0.721], ["Ga", 0.7466, 0.7148, 0.1286], ["Ga", 0.3578, 0.0384, 0.0504], ["Hf", 0.4856, 0.1001, 0.3038], ["Ga", 0.9295, 0.5997, 0.9175], ["Ga", 0.8003, 0.3796, 0.521], ["Ga", 0.1875, 0.2047, 0.2175], ["O", 0.9576, 0.9782, 0.8973], ["O", 0.2734, 0.9108, 0.0806], ["O", 0.4683, 0.7811, 0.8537], ["Hf", 0.638, 0.7761, 0.7358], ["Ga", 0.8621, 0.0111, 0.1636], ["O", 0.5236, 0.5379, 0.9101], ["O", 0.989, 0.4451, 0.9066], ["Ga", 0.092, 0.7538, 0.5322], ["O", 0.8546, 0.5474, 0.7807], ["N", 0.0739, 0.172, 0.7469], ["O", 0.4852, 0.6858, 0.6397], ["O", 0.2332, 0.8197, 0.2901], ["O", 0.6267, 0.8164, 0.0606], ["Ga", 0.3368, 0.6306, 0.4093], ["Hf", 0.0945, 0.0428, 0.627], ["O", 0.4342, 0.2251, 0.4308], ["O", 0.7494, 0.0715, 0.044], ["O", 0.4845, 0.4316, 0.7166], ["Ga", 0.1886, 0.2746, 0.7401], ["O", 0.7893, 0.7849, 0.652], ["O", 0.3213, 0.8534, 0.6886], ["Ga", 0.1341, 0.2975, 0.455], ["Hf", 0.8987, 0.5959, 0.3445], ["O", 0.6808, 0.6867, 0.8786], ["O", 0.7198, 0.1094, 0.5589], ["O", 0.844, 0.5968, 0.0494], ["O", 0.674, 0.597, 0.6683], ["O", 0.8934, 0.3571, 0.1314], ["N", 0.3039, 0.3085, 0.8436]]}, "structure_after_r2scan": {"lattice_angstrom": [[11.962, 0.342, -0.12], [0.342, 11.303, 0.33], [-0.12, 0.33, 11.255]], "sites_fractional": [["N", 0.4724, 0.6858, 0.3748], ["O", 0.2808, 0.6031, 0.8044], ["O", 0.4428, 0.7128, 0.1243], ["O", 0.6382, 0.4086, 0.5286], ["Ga", 0.3295, 0.7081, 0.6986], ["Ga", 0.7815, 0.1008, 0.4189], ["Ga", 0.1253, 0.7095, 0.2671], ["Ga", 0.8271, 0.1491, 0.7105], ["O", 0.1808, 0.0402, 0.285], ["Hf", 0.3995, 0.8378, 0.2358], ["O", 0.3952, 0.0537, 0.8868], ["Ga", 0.5514, 0.6905, 0.9983], ["Hf", 0.9186, 0.8499, 0.7458], ["O", 0.6902, 0.3628, 0.7965], ["Ga", 0.3851, 0.373, 0.3646], ["Ga", 0.145, 0.9627, 0.1487], ["Ga", 0.6963, 0.2123, 0.9454], ["O", 0.478, 0.9862, 0.1648], ["O", 0.4706, 0.4453, 0.2521], ["Ga", 0.8299, 0.6361, 0.6217], ["O", 0.8249, 0.2605, 0.4064], ["Ga", 0.5818, 0.3373, 0.6653], ["O", 0.3539, 0.4145, 0.0391], ["Ga", 0.8598, 0.3741, 0.7941], ["O", 0.2754, 0.0669, 0.5602], ["O", 0.2355, 0.5822, 0.294], ["Ga", 0.4314, 0.2126, 0.8381], ["Hf", 0.534, 0.5802, 0.5403], ["O", 0.1029, 0.2282, 0.9831], ["O", 0.6511, 0.0555, 0.3587], ["O", 0.6948, 0.1243, 0.8028], ["O", 0.7495, 0.8774, 0.8363], ["O", 0.0599, 0.16, 0.4956], ["Ga", 0.2424, 0.309, 0.0093], ["O", 0.4117, 0.9534, 0.3826], ["O", 0.8801, 0.2098, 0.8667], ["O", 0.1162, 0.9285, 0.4763], ["O", 0.2506, 0.717, 0.543], ["O", 0.804, 0.711, 0.288], ["Ga", 0.0092, 0.343, 0.0403], ["Ga", 0.9217, 0.3212, 0.2926], ["Ga", 0.3626, 0.1953, 0.5653], ["O", 0.8233, 0.4634, 0.2835], ["Hf", 0.2866, 0.9076, 0.4876], ["N", 0.4863, 0.2059, 0.6784], ["O", 0.1394, 0.3968, 0.107], ["O", 0.8615, 0.3041, 0.6482], ["N", 0.6336, 0.5739, 0.1344], ["Ga", 0.6139, 0.5063, 0.827], ["O", 0.9226, 0.0252, 0.6655], ["Ga", 0.7668, 0.4574, 0.1249], ["Ga", 0.4199, 0.9238, 0.7912], ["Hf", 0.5187, 0.3761, 0.0903], ["O", 0.8532, 0.8668, 0.0924], ["O", 0.9704, 0.6991, 0.6411], ["O", 0.3909, 0.4843, 0.4832], ["O", 0.0894, 0.8138, 0.1365], ["O", 0.6858, 0.3518, 0.0372], ["Ga", 0.7314, 0.9232, 0.9861], ["Ga", 0.608, 0.083, 0.6739], ["O", 0.9629, 0.7295, 0.894], ["Ga", 0.1426, 0.4601, 0.2567], ["O", 0.2332, 0.3016, 0.5928], ["Ga", 0.0194, 0.1122, 0.9108], ["O", 0.5159, 0.2291, 0.1911], ["O", 0.0414, 0.7069, 0.4068], ["O", 0.0441, 0.2159, 0.2634], ["O", 0.0322, 0.5859, 0.2164], ["Ga", 0.0371, 0.0672, 0.3621], ["O", 0.533, 0.2441, 0.9505], ["N", 0.2384, 0.3244, 0.3324], ["O", 0.2946, 0.175, 0.1081], ["Ga", 0.9839, 0.8369, 0.0118], ["Ga", 0.5194, 0.5997, 0.2426], ["O", 0.5431, 0.943, 0.6879], ["O", 0.8552, 0.5259, 0.5076], ["Ga", 0.3604, 0.4806, 0.8772], ["O", 0.013, 0.0409, 0.0858], ["N", 0.8922, 0.0282, 0.3248], ["O", 0.0308, 0.4127, 0.386], ["O", 0.084, 0.862, 0.6877], ["Ga", 0.7459, 0.7002, 0.1409], ["Ga", 0.3735, 0.0442, 0.0506], ["Hf", 0.5052, 0.0968, 0.3054], ["Ga", 0.901, 0.5867, 0.9063], ["Ga", 0.7921, 0.3788, 0.5098], ["Ga", 0.1976, 0.2021, 0.2352], ["O", 0.9807, 0.9525, 0.8873], ["O", 0.2846, 0.922, 0.0946], ["O", 0.493, 0.7965, 0.868], ["Hf", 0.6349, 0.7786, 0.7312], ["Ga", 0.8702, 0.0197, 0.1616], ["O", 0.5022, 0.5181, 0.9382], ["O", 0.9668, 0.4324, 0.9035], ["Ga", 0.0813, 0.7657, 0.5504], ["O", 0.8334, 0.542, 0.7659], ["N", 0.1112, 0.1375, 0.7719], ["O", 0.4739, 0.706, 0.6422], ["O", 0.2555, 0.8052, 0.3219], ["O", 0.6461, 0.8102, 0.0598], ["Ga", 0.3236, 0.6324, 0.4133], ["Hf", 0.0912, 0.0355, 0.636], ["O", 0.4382, 0.2184, 0.4258], ["O", 0.7489, 0.074, 0.0469], ["O", 0.5058, 0.4765, 0.7061], ["Ga", 0.1929, 0.2637, 0.7499], ["O", 0.7835, 0.8024, 0.6456], ["O", 0.3147, 0.8744, 0.6857], ["Ga", 0.1336, 0.2978, 0.4599], ["Hf", 0.9156, 0.5937, 0.3481], ["O", 0.6589, 0.6502, 0.8644], ["O", 0.725, 0.12, 0.5764], ["O", 0.836, 0.5898, 0.0507], ["O", 0.6702, 0.638, 0.6122], ["O", 0.8869, 0.329, 0.1275], ["N", 0.3015, 0.3206, 0.8469]]}, "run_times": ["r²SCAN and HSE06 on the channel's crystal in our DFT code (4 atoms): 11 s on 16 vCPUs (Intel Xeon).", "melt, quench and vibrations of the glass with PET-MAD, 6 runs (116 atoms): 2,248 to 2,426 s each on 4 vCPUs (AMD EPYC).", "r²SCAN relaxation of the glass in our DFT code, 6 runs (116 atoms): 146 to 1,427 s each on 16 vCPUs (AMD EPYC, Intel Xeon).", "levels of the glass in our DFT code, once with HSE06 and twice with dielectric-dependent PBE0, 6 runs (116 atoms): 472 to 779 s each on 16 vCPUs (AMD EPYC, Intel Xeon).", "melt and quench of the insulator on the channel with PET-MAD, 10 runs (303 atoms): 1,149 to 3,155 s each on 16 vCPUs (AMD EPYC, Intel Xeon).", "r²SCAN relaxation of the stack in our DFT code, 10 runs (393 atoms): 376 to 1,009 s each on 16 vCPUs (AMD EPYC, Intel Xeon)."]}